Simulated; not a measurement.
{"formula": "CsPb2PuO6", "space_group": "R3", "property": "refractive index and optical absorption", "method": {"name": "r²SCAN by independent particles, moved to HSE06's gap, without excitons, local fields, phonons or spin–orbit coupling", "program": "dft", "known_error": "We have no test on magnets, and in our tests on 54 other crystals with direct gaps over 1.2 eV, it missed the refractive index measured below the gap by 3% on average."}, "notes": ["In a magnet one shift for all transitions is crude, and those within an ion's own shell, which colour many such crystals, are missing. With Pb and Pu, spin–orbit coupling could lower the edge by anything from almost nothing to about 1.2 eV, and no value from this spectrum is corrected for that. If p, d or f levels of Pb and Pu form a band edge, spin–orbit coupling mixes them, which can brighten a weak or forbidden transition, though not one that parity forbids. r²SCAN misplaces the f levels of Pu, so the transitions from or to them are unreliable.", "Spin–orbit coupling, which is left out, splits a partly filled f shell, and may change the gap and this spectrum markedly.", "The onsets share the error of HSE06's gap. We have no test on such magnets, and in our tests on four magnetic dioxides of actinides HSE06 missed the measured gap by 0.3 eV on average.", "The remaining notes are on the crystal's structure and ground state.", "A partly filled 5f shell has several states in r²SCAN, and a calculation can end in one that is up to 0.1 eV per atom above the lowest, with another gap and another ranking of the magnetic orders.", "r²SCAN puts the filled 5f levels of plutonium too high and the empty ones too low, so the real gap may be much wider than r²SCAN's, as it was by 1.5 to 2 eV in our tests of three dioxides.", "With spin–orbit coupling a gap in r²SCAN is usually too narrow, so it needn't be nearer the real one than the gap without.", "r²SCAN can choose the wrong magnetic order, or give one to a crystal that really has none."], "caution": "Some of these results are doubtful; see the notes after them.", "structure": {"cell": {"a": 6.121, "c": 18.559}, "sites": [["Cs", "3a", 0, 0, 0], ["Pb", "3a", 0, 0, 0.2178], ["Pb", "3a", 0, 0, 0.7663], ["Pu", "3a", 0, 0, 0.5577], ["O", "9b", 0.0211, 0.4576, 0.1653], ["O", "9b", 0.145, 0.7845, 0.287]], "relaxed_in": "r²SCAN", "starting_structure": "a calculated one from the Alexandria database"}, "values": {"refractive_index_at_long_wavelengths": 2.24, "electronic_permittivity": 5.01, "refractive_index_at_589_nm": 2.42, "refractive_index_at_589_nm_by_polarisation": {"across c": 2.49, "along c": 2.29}, "birefringence_at_long_wavelengths": 0.134, "birefringence_at_589_nm": 0.202, "abbe_number": null, "onset_of_direct_absorption_at_1_per_μm_eV": 2.52, "onset_above_band_gap_eV": 0.08, "onset_of_direct_absorption_at_10_per_μm_eV": 3.29, "direct_absorption_at_589_nm_per_μm": 0, "efficiency_of_an_ideal_solar_cell_0.5_μm_thick_by_direct_absorption_percent": 11.8}, "ground_state": {"method": "r²SCAN", "program": "dft", "energy_above_hull_meV_per_atom": 107, "magnetic_order": "antiferromagnetic", "kind_of_order_is_decided_in_this_method": false}, "notes_on_the_results": {"notes": ["Every transition is moved up by 0.88 eV, which makes the least direct gap 2.48 eV, as in HSE06. The band gap in HSE06 is 2.43 eV, and without phonons nothing is absorbed between the two.", "The transition across r²SCAN's least direct gap is weak: its Kane energy 2|p|²/m is 0.01 eV, as a mean over polarisations (0.02 across c and 0.00 along c). No transition at that point up to 3.0 eV higher has a mean Kane energy of 1 eV.", "The polarisations' onsets lie close together: their spread, from where one reaches 1 per μm to where all do, is 0.08 eV.", "Up to 9 eV, the mean ε₂, smoothed by 0.1 eV, has peaks of 5.1 at 3.6 eV, 6.3 at 6.0 eV, 5.7 at 6.7 eV and 4.7 at 7.8 eV.", "The mean index rises by 0.3073 from 656 to 486 nm, for an Abbe number of 4.6, which doesn't count, since the crystal absorbs at or near those wavelengths.", "Sunlight (AM1.5G) offers 7.0 mA/cm² above the band gap of 2.43 eV, of which a film 500 nm thick on a mirror, with no reflection at its front, absorbs 6.0. With only the radiative loss of a perfect absorber with that gap, a film's efficiency would be 11.8%.", "The order of its spins splits polarisations that the given structure makes alike, so the spread of the onsets is unsure, and the birefringence may owe something to that order.", "The remaining notes are on the crystal's structure and ground state.", "The ground state's moments on plutonium are the spins alone, without the orbital moments that spin–orbit coupling brings. The real moments on plutonium, and their order, may be quite different, or they may vanish.", "The magnetic order is undecided, since the lowest states are too close to rank with confidence."]}, "run_times": {"this_property": ["HSE06 single point with band energies, 2 runs (20 atoms, 18 k-points, bands at 10 k-points, spin-polarised): 18 to 35 min each on 16 vCPUs (Intel Xeon).", "PBEsol+U single point, 2 runs (20 atoms, 6 k-points, spin-polarised): 30 to 35 s each on 4 vCPUs (Intel Xeon).", "PBEsol+U search for the lowest filling of the orbitals (20 atoms, 6 k-points, spin-polarised, light settings): 27 s on 4 vCPUs (Intel Xeon).", "r²SCAN single point with independent-particle optics, 2 runs (20 atoms, 100 k-points, spin-polarised): 13 min (1 k-point for the optics, 57 empty bands) and 59 min (102 empty bands, k·p interpolation between the k-points) on 16 vCPUs (Intel Xeon).", "Together these used 33 vCPU-hours."]}}